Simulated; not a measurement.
{"formula": "Tb(HSeO3)(SeO3)·2H2O", "space_group": "P2_12_12_1", "property": "refractive index and optical absorption", "method": {"name": "r²SCAN+rVV10 by independent particles, moved to HSE06's gap, without excitons, local fields, phonons or spin–orbit coupling", "program": "our DFT code", "known_error": "We have no test with 4f electrons held in the core, and in our tests on 54 other crystals with direct gaps over 1.2 eV, it missed the refractive index measured below the gap by 3% on average."}, "notes": ["Local fields would lower the index and the absorption most for light polarised perpendicular to its layers. In our tests on four layered semiconductors, that index less the one within the layers was 0.2 to 0.6 too high, so a large birefringence may be half the real one, and a small one many times too small or of the wrong sign. The 4f electrons of Tb are held in the core, so every transition from or to them is missing, and the real crystal can absorb light below these onsets.", "The onsets share the error of HSE06's gap. In our tests on 19 crystals other than halides to which it gave over 6 eV, HSE06 missed the measured gap, mostly an edge of absorption, by 0.65 eV on average, and was usually too narrow.", "The remaining notes are on the crystal's structure and ground state.", "Tb is calculated as trivalent, with its 4f electrons held in the core, so their moment and levels are left out. Its PAW file is pslibrary's, regenerated with an added f projector that was set by agreement with VASP.", "Tb's filled 4f level can really lie above the anions' bands, and narrow the gap greatly.", "The gap in r²SCAN+rVV10 is usually too narrow, unless a real 4f level lies inside it."], "structure": {"cell": {"a": 6.574, "b": 6.891, "c": 15.917}, "sites": [["Tb", "4a", 0.1234, 0.1175, 0.2839], ["H", "4a", 0.0237, 0.4265, 0.4022], ["H", "4a", -0.1897, 0.6686, 0.549], ["H", "4a", 0.046, 0.2524, 0.604], ["H", "4a", 0.1042, 0.2585, 0.4633], ["H", "4a", 0.1806, 0.0754, 0.5835], ["Se", "4a", 0.1303, 0.3238, 0.0754], ["Se", "4a", 0.153, 0.3778, 0.7731], ["O", "4a", 0.0315, 0.8885, 0.8006], ["O", "4a", 0.1039, 0.9067, 0.4011], ["O", "4a", 0.0617, 0.2083, 0.9804], ["O", "4a", 0.1076, 0.3098, 0.4049], ["O", "4a", 0.0858, 0.1666, 0.5582], ["O", "4a", 0.1462, 0.1206, 0.1358], ["O", "4a", 0.1922, 0.7989, 0.2339], ["O", "4a", 0.187, 0.4397, 0.2408]], "relaxed_in": "r²SCAN+rVV10", "starting_structure": "a calculated one from the Materials Project"}, "values": {"refractive_index_at_long_wavelengths": 1.74, "electronic_permittivity": 3.02, "refractive_index_at_589_nm": 1.76, "refractive_index_at_589_nm_by_polarisation": {"along a": 1.78, "along b": 1.76, "along c": 1.74}, "birefringence_at_long_wavelengths": 0.039, "birefringence_at_589_nm": 0.042, "abbe_number": 45, "onset_of_direct_absorption_at_1_per_μm_eV": 6.26, "onset_above_band_gap_eV": 0.11, "onset_of_direct_absorption_at_10_per_μm_eV": 6.31, "direct_absorption_at_589_nm_per_μm": 0, "efficiency_of_an_ideal_solar_cell_0.5_μm_thick_by_direct_absorption_percent": 0.0}, "ground_state": {"method": "r²SCAN+rVV10", "program": "our DFT code", "energy_above_hull_meV_per_atom": 0, "magnetic_order_without_4f_moments": "none"}, "notes_on_the_results": {"notes": ["Every transition is moved up by 1.09 eV, which makes the least direct gap 6.26 eV, as in HSE06. The band gap in HSE06 is 6.15 eV, and without phonons nothing is absorbed between the two.", "The transition across r²SCAN+rVV10's least direct gap, at Γ, is weak: its Kane energy 2|p|²/m is 0.01 eV, as a mean over polarisations (0.04 along a, 0.00 along b and 0.00 along c). That is summed over the 2 transitions within about 0.03 eV of the lowest. The first transition at that point whose mean Kane energy is 1 eV or more lies 0.56 eV higher. But absorption is strong just above that gap, so the transition across the least direct gap doesn't describe the edge.", "The polarisations' onsets lie close together: their spread, from where one reaches 1 per μm to where all do, is 0.02 eV.", "Up to 13 eV, the mean ε₂, smoothed by 0.1 eV, has peaks of 3.1 at 7.4 eV, 2.9 at 9.1 eV and 3.5 at 12.0 eV."]}, "run_times": {"this_property": ["Our DFT code, HSE06 single point with band energies (64 atoms, 8 k-points, bands at 7 k-points): 6.2 min on 32 vCPUs (AMD EPYC).", "Our DFT code, r²SCAN+rVV10 single point with independent-particle optics (64 atoms, 24 k-points, 378 bands, k·p interpolation between the k-points): 1.8 min on 16 vCPUs (AMD EPYC).", "Our DFT code, r²SCAN+rVV10 single point with independent-particle optics (64 atoms, 24 k-points, 1 k-point for the optics, 129 empty bands): 74 s on 16 vCPUs (AMD EPYC).", "Together these used 4.2 vCPU-hours."]}}